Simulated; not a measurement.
{"formula": "MnPtSn", "space_group": "F-43m", "property": "relaxed structure and ground state", "method": {"name": "PBEsol", "program": "dft", "in_general": "The crystal is relaxed with density functional theory in a plane-wave PAW code, using PBEsol, a GGA functional, with spin. DFT starts from a learned potential's guess (PET-MAD or PET-OMat) where that lies near the starting structure, and from the starting structure too where the guess goes far. A few collinear magnetic orders are tried wherever a moment survives, and the relaxation keeps the starting symmetry unless such an order lowers it. All this is at 0 K, for perfectly ordered crystals, without zero-point energy, spin–orbit coupling, a Hubbard U or long-range dispersion forces."}, "values": {"volume_Å3_per_atom": 19.1, "density_g_per_cm3": 10.69, "formation_energy_eV_per_atom": -0.227, "band_gap_eV": 0.0, "magnetic_order": "ferromagnetic", "net_spin_moment_μB_per_formula_unit": 3.55, "largest_atomic_spin_moment_μB": 3.6}, "structure": {"cell": {"a": 6.119}, "sites": [["Mn", "4a", 0, 0, 0], ["Pt", "4c", 0.25, 0.25, 0.25], ["Sn", "4b", 0.5, 0.5, 0.5]], "relaxed_in": "PBEsol", "starting_structure": "a measured one from the Crystallography Open Database", "before_relaxation": {"space_group": "F-43m", "cell": {"a": 6.263}, "sites": [["Mn", "4a", 0, 0, 0], ["Pt", "4c", 0.25, 0.25, 0.25], ["Sn", "4b", 0.5, 0.5, 0.5]]}}, "measured": ["Measured at an unlisted temperature: a = 6.263 Å (Masumoto and Watanabe, Transactions of the Japan Institute of Metals, 1973; COD 1522488). The relaxed volume is 6.7% smaller."], "notes_on_the_results": {"notes": ["Relaxed MnPtSn: space group F-43m, 3 atoms in the primitive cell, 19.10 Å³ per atom, 10.69 g/cm³", "Neighbours: Mn has 4 Pt at 2.65 Å and 6 Sn at 3.06 Å. Pt has 4 Sn at 2.65 Å and 4 Mn at 2.65 Å. Sn has 4 Pt at 2.65 Å and 6 Mn at 3.06 Å.", "Formation energy: −0.227 eV per atom, from α-Mn (space group I-43m, taken as ferrimagnetic, unlike the real metal), fcc Pt (space group Fm-3m) and white Sn (space group I4_1/amd; PBEsol puts this form 26 meV per atom lower than grey Sn).", "Magnetism: ferromagnetic, with a net moment of 3.55 μB per formula unit (μ₀M = 0.722 T). The moments within atomic spheres, whose radii are about 0.4 of each atom's shortest bond and so grow with it, are Mn 3.60, Pt 0.05, Sn −0.08 μB.", "This is the lowest state found from five collinear starts. On the structure relaxed from parallel spins, rougher runs with fewer k-points give the states these energies in meV per Mn, by the share of Mn–Mn pairs that are opposed: parallel, 0; 1/4 at 4.33 Å and half at 6.12 Å, +35; half at 4.33 Å and all at 6.12 Å, +79; 2/3 at 4.33 Å and none at 6.12 Å, +96. With each relaxed and with the full k-points, the best other state of short period lies 66 meV per Mn higher. An order that turns over less often, as with two layers up and two down, or unevenly, as with one spin in four, lies closer to parallel spins, at +33 meV per Mn with the full k-points, but isn't counted as the best other state. The list leaves out further states, from +101 up.", "Band gap (PBEsol): none, so it is a metal. The density of states at the Fermi level, averaged over about 0.1 eV, is 0.64 per eV per atom. Its spin polarisation is 22%, in favour of the minority spin."]}, "run_times": {"this_calculation": ["PBEsol single point, 8 runs (spin-polarised): from 6 s (3 atoms, 6×6×6 k-mesh) to 37 s (12 atoms, 432 k-points) on 4 vCPUs (Intel Xeon), summing to 2.1 min.", "PBEsol relaxation, 3 runs (spin-polarised): from 10 s (3 atoms, 9×9×9 k-mesh, 5 steps) to 19 s (6 atoms, 392 k-points, 5 steps) on 4 vCPUs (Intel Xeon), summing to 47 s.", "PBEsol relaxation (12 atoms, 196 k-points, spin-polarised, 4 steps): 8 s on 16 vCPUs (AMD EPYC).", "PBEsol single point with band energies (3 atoms, 15×15×15 k-mesh, bands at 132 k-points, spin-polarised): 17 s on 4 vCPUs (Intel Xeon).", "Together these used 15 vCPU-minutes."]}}